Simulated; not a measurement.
{"formula": "Cu2CoCl4", "space_group": "I-42m", "property": "refractive index and optical absorption", "method": {"name": "r²SCAN+U by independent particles, moved to HSE06's gap, without excitons, local fields, phonons or spin–orbit coupling", "program": "dft", "known_error": "We have no test on magnets, and in our tests on 54 other crystals with direct gaps over 1.2 eV, it missed the refractive index measured below the gap by 3% on average."}, "notes": ["In a magnet one shift for all transitions is crude, and those within an ion's own shell, which colour many such crystals, are missing.", "The onsets share the error of HSE06's gap. In our tests on 44 magnetic insulators of 3d metals, HSE06 missed the measured gap, mostly an edge of absorption, by 0.7 eV on average, and was usually too wide.", "The remaining notes are on the crystal's structure and ground state.", "r²SCAN binds monovalent Cu in halides too weakly against divalent Cu and the metal, by 0.3 to 0.5 eV for each Cu atom in our tests against measurement. So it makes the real CuCl, CuBr and CuI unstable, and halides with less Cu too stable.", "In our tests on five chlorides and bromides, the gap in r²SCAN with a U was up to 1.5 eV too narrow.", "r²SCAN+U can choose the wrong magnetic order, or give one to a crystal that really has none."], "caution": "Some of these results are doubtful; see the notes after them.", "values": {"refractive_index_at_long_wavelengths": 1.93, "electronic_permittivity": 3.72, "refractive_index_at_589_nm": 2.02, "refractive_index_at_589_nm_by_polarisation": {"across c": 1.99, "along c": 2.07}, "birefringence_at_long_wavelengths": 0.046, "birefringence_at_589_nm": 0.079, "abbe_number": 10, "onset_of_direct_absorption_at_1_per_μm_eV": 3.12, "onset_above_band_gap_eV": 0.07, "onset_of_direct_absorption_at_10_per_μm_eV": 3.18, "direct_absorption_at_589_nm_per_μm": 0, "efficiency_of_an_ideal_solar_cell_0.5_μm_thick_by_direct_absorption_percent": 3.3}, "structure": {"cell": {"a": 5.371, "c": 10.448}, "sites": [["Cu", "4d", 0, 0.5, 0.25], ["Co", "2a", 0, 0, 0], ["Cl", "8i", 0.2484, 0.2484, 0.1239]], "relaxed_in": "r²SCAN+U (U = 2.3 eV on Co)", "starting_structure": "a calculated one, made by putting other elements into a structure from the Materials Project or the Crystallography Open Database and relaxing it with the learned potential PET-OMat"}, "ground_state": {"method": "r²SCAN+U", "program": "dft", "energy_above_hull_meV_per_atom": 33, "magnetic_order": "antiferromagnetic"}, "notes_on_the_results": {"notes": ["Every transition is moved up by 1.47 eV, which makes the least direct gap 3.08 eV, as in HSE06. The band gap in HSE06 is 3.04 eV, and without phonons nothing is absorbed between the two.", "The transition across r²SCAN+U's least direct gap is forbidden or nearly so: its Kane energy 2|p|²/m is under 0.01 eV. No transition at that point up to 3.0 eV higher has a mean Kane energy of 1 eV.", "The polarisations' onsets lie close together: their spread, from where one reaches 1 per μm to where all do, is 0.05 eV.", "Up to 10 eV, the mean ε₂, smoothed by 0.1 eV, has peaks of 3.3 at 3.4 eV and 3.6 at 9.2 eV.", "Sunlight (AM1.5G) offers 1.6 mA/cm² above the band gap of 3.04 eV, of which a film 500 nm thick on a mirror, with no reflection at its front, absorbs 1.3. With only the radiative loss of a perfect absorber with that gap, a film's efficiency would be 3.3%.", "The order of its spins splits polarisations that the given structure makes alike, so the spread of the onsets is unsure, and the birefringence may owe something to that order."]}, "run_times": {"this_property": ["HSE06 single point with band energies (14 atoms, 30 k-points, bands at 7 k-points, spin-polarised): 86 s on 16 vCPUs (Intel Xeon).", "r²SCAN+U single point with independent-particle optics (14 atoms, 128 k-points, 64-point k-mesh for the optics, 151 bands, k·p interpolation between the k-points, spin-polarised): 88 s on 16 vCPUs (Intel Xeon).", "r²SCAN+U single point with independent-particle optics (14 atoms, 128 k-points, 1 k-point for the optics, 34 empty bands, spin-polarised): 2.2 min on 16 vCPUs (Intel Xeon).", "Together these used 82 vCPU-minutes."]}}